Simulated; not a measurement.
{"formula": "Pd7Bi2Te2", "space_group": "C2/m", "property": "Bader charges", "method": {"name": "r²SCAN, with Bader's analysis of the density", "program": "our DFT code", "known_error": "In our tests on over 100 crystals, our DFT code's and VASP's mean charges of an element differed by 0.01 e in the median, and by about 0.3 e at most, in perchlorates, where our DFT code's match a calculation with all the electrons."}, "notes": ["A Bader charge is not an oxidation state: in a salt it's usually smaller, and in an alloy it also counts how the atoms share the space.", "Our own script averages the atoms' charges, and gives any maximum of the density on a bond between two like atoms of a non-metal or metalloid to those atoms.", "Electrons between the atoms, as in an electride, count as an atom's unless the density has a maximum there.", "The values leave out spin–orbit coupling."], "values": {"mean_charges_e": {"Pd": -0.22, "Bi": 0.64, "Te": 0.13}, "mean_basin_volumes_Å3": {"Pd": 18.1, "Bi": 22.6, "Te": 23.1}}, "structure": {"cell": {"a": 9.452, "b": 9.659, "c": 5.193, "beta": 112.9}, "sites": [["Pd", "2a", 0, 0, 0], ["Pd", "4i", 0.3343, 0, 0.4984], ["Pd", "8j", 0.1678, 0.2466, 0.1787], ["Bi", "4h", 0, 0.2515, 0.5], ["Te", "4i", 0.2664, 0, 0.9605]], "relaxed_in": "r²SCAN", "starting_structure": "a calculated one from the Alexandria database"}, "ground_state": {"method": "r²SCAN", "program": "our DFT code", "energy_above_hull_meV_per_atom": 70, "magnetic_order": "none"}, "run_times": {"this_property": ["Our DFT code, r²SCAN single point with Bader charges (11 atoms, 486 k-points): 20 s on 16 vCPUs (AMD EPYC)."]}}